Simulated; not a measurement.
{"formula": "Nb2Ni2Ru", "space_group": "P4/mbm", "property": "orbital make-up of the electronic states", "method": {"name": "r²SCAN, with Löwdin's projections of the states", "program": "our DFT code", "known_error": "In our tests on 61 crystals, our DFT code and VASP agreed within 0.05 eV on a centre and 1 point on a share nine times in ten, but another choice of orbitals often changes a share by 10 to 60% of itself, and typically moves a centre by 0.1 eV, or by 0.3 for an early metal's d and 0.7 for a metal's p."}, "notes": ["Our DFT code projects the states on free atoms' orbitals, made orthogonal by Löwdin's method, and our own script averages over energy, so counts and shares are approximate.", "A shell's centre is the mean energy of the middle 80% of its filled states, over all its element's atoms, and its marks are the means around their 10% and 90% points. Its count includes its share of the bonds, so a formally empty shell has one too.", "Energies are from the Fermi level, and states are counted down to −12 eV, or −17 for Nb 4d. A shell may have gaps between its marks, so its centre is a mean and needn't be a level. Weight in a distant band can pull a mark far out, and the centre too.", "Densities of states are of both spins, and are converged to about 5%, except beside narrow peaks and in dips. Those at the Fermi level are averaged over about 0.1 eV, so beside a steep edge they take in its tail.", "The rest of the states lies in shells that aren't named, such as most elements' outer s, or in no orbital, as between the atoms. Most metals' empty p shells aren't projected on, so their neighbours' counts and shares take in part of that weight."], "values": {"filled_shells": {"Nb 4d": {"electrons_per_atom": 4.3, "centre_eV": -2.69, "lower_mark_eV": -4.7, "upper_mark_eV": -0.4}, "Ni 3d": {"electrons_per_atom": 8.7, "centre_eV": -2.64, "lower_mark_eV": -4.1, "upper_mark_eV": -1.0}, "Ru 4d": {"electrons_per_atom": 7.3, "centre_eV": -2.11, "lower_mark_eV": -4.2, "upper_mark_eV": -0.6}}, "states_at_the_fermi_level_per_eV_per_atom": 0.62, "mean_states_per_eV_per_atom_in_ranges_from_the_fermi_level": {"−1.5 to 0 eV": 1.25, "−0.3 to 0 eV": 0.93, "0 to 0.3 eV": 0.44, "0 to 1.5 eV": 0.64}, "shares_at_the_fermi_level_percent": {"Nb 4d": 45, "Ni 3d": 23, "Ru 4d": 16, "the rest": 16}, "states_at_the_fermi_level_per_eV_per_atom_of_its_element": {"Nb 4d": 0.69, "Ni 3d": 0.36, "Ru 4d": 0.49}}, "structure": {"cell": {"a": 6.716, "c": 3.118}, "sites": [["Nb", "4g", 0.1809, 0.6809, 0], ["Ni", "4h", 0.3772, 0.8772, 0.5], ["Ru", "2b", 0, 0, 0.5]], "relaxed_in": "r²SCAN", "starting_structure": "a calculated one from the Alexandria database"}, "ground_state": {"method": "r²SCAN", "program": "our DFT code", "energy_above_hull_meV_per_atom": 72, "magnetic_order": "none"}, "notes_on_the_results": {"notes": ["Within 1.5 eV of the Fermi level the density of states, per eV and atom and averaged over about 0.1 eV, is highest (1.64) at −1.35 eV. Within 1.5 eV of the Fermi level it is lowest (0.36) at +1.25 eV."]}, "run_times": {"this_property": ["Our DFT code, r²SCAN single point with density of states (10 atoms, 396 k-points, 2,100-point k-mesh for the density of states): 31 s on 16 vCPUs (Intel Xeon)."]}}